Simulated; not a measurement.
{"formula": "Pt2InSn2", "space_group": "P6_3/mmc", "property": "electric field gradients and quadrupole couplings", "method": {"name": "r²SCAN", "program": "dft", "known_error": "These runs use's own PAW data, which differ from the ground state's."}, "notes": ["The gradients are for atoms at rest. Vzz is the tensor's principal value of largest size. A coupling is the size of eQVzz/h, for the isotope's tabulated quadrupole moment Q (Stone, IAEA, INDC(NDS)-0833, 2021).", "Spin–orbit coupling is left out, which can move the gradients at and beside Pt, In and Sn. In our tests it moved some heavy elements' by next to nothing, and Bi's in Bi₂Se₃ by over half.", "We haven't compared a gradient at Pt with measurement, so the known error doesn't cover it."], "caution": "Some of these results are doubtful; see the notes after them.", "structure": {"cell": {"a": 4.343, "c": 13.154}, "sites": [["Pt", "4f", "1/3", "2/3", 0.1432], ["In", "2b", 0, 0, 0.25], ["Sn", "4f", "1/3", "2/3", 0.5712]], "relaxed_in": "r²SCAN", "starting_structure": "a calculated one, made by putting other elements into a structure from the Materials Project or the Crystallography Open Database and relaxing it with the learned potential PET-OMat"}, "values": {"sites": {"Pt": {"Vzz_1e21_V_per_m2": -18.6, "asymmetry": 0.0, "Vzz_axis": "along c (along its bonds to Pt and Sn)"}, "In": {"Vzz_1e21_V_per_m2": 9.16, "asymmetry": 0.0, "isotope": "115In", "quadrupole_coupling_size_MHz": 171, "highest_NQR_line_MHz": 28.5}, "Sn": {"Vzz_1e21_V_per_m2": 0.92, "asymmetry": 0.0}}}, "ground_state": {"method": "r²SCAN", "program": "dft", "energy_above_hull_meV_per_atom": 28, "magnetic_order": "none"}, "notes_on_the_results": {"notes": ["By Löwdin's projections in the DFT code, Pt's d orbitals hold 9.07 electrons, and dxy + dx²−y² − (dxz + dyz)/2 − dz² is +0.02, with z along the axis of Vzz. These counts move charge from anions to cations, so they compare only between sites with like neighbours, and to about 0.03 electron. A positive imbalance makes Vzz more positive, but uneven p orbitals, which aren't counted, often outweigh it.", "The gradient at Pt is what is left of large parts that cancel.", "At In and Sn, a coarser mesh of k-points may change the gradient by up to a quarter, or by 0.04 × 10²¹ V/m² where it is small."]}, "run_times": {"this_property": ["r²SCAN single point with electric field gradients (10 atoms, 2,527 k-points): 1.7 min on 4 vCPUs (Intel Xeon).", "r²SCAN single point with electric field gradients on a coarser k-mesh as a check (10 atoms, 1,125 k-points): 36 s on 4 vCPUs (Intel Xeon).", "r²SCAN single point (10 atoms, 576 k-points): 25 s on 4 vCPUs (AMD EPYC).", "Together these used 11 vCPU-minutes."]}}